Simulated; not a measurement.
{"formula": "Ca2HfTiN4", "space_group": "P2/m", "property": "elastic stiffness", "method": {"name": "r²SCAN, from the stresses under strains of about 1% with the atoms relaxed, at 0 K", "program": "dft", "known_error": "In our tests of r²SCAN on semiconductors and insulators without moments, the bulk modulus was typically 6% from the measured one (167 crystals), and the shear modulus 4%, mostly too high (57). The strained cells have tetrahedra with Blöchl's correction."}, "notes": ["The constants are the independent ones, in Voigt's notation, with x along a and y in the plane of a and b.", "The first three moduli are a polycrystal's, as Hill's means of Reuss's and Voigt's bounds, and they give the sound speeds and the Debye temperature. The hydrostatic bulk modulus is a single crystal's, in the limit of zero pressure. The minimum conductivity is Cahill's estimate of what vibrations alone would carry in the same solid fully disordered, at high temperature, and isn't the crystal's.", "An elastically stable crystal can still have unstable vibrations.", "The values leave out spin–orbit coupling."], "caution": "The crystal's structure or ground state is in some doubt; see the notes after the results.", "structure": {"cell": {"a": 5.544, "b": 3.209, "c": 5.821, "beta": 108.5}, "sites": [["Ca", "1a", 0, 0, 0], ["Ca", "1e", 0.5, 0.5, 0], ["Hf", "1f", 0, 0.5, 0.5], ["Ti", "1g", 0.5, 0, 0.5], ["N", "2m", 0.244, 0, 0.7109], ["N", "2n", 0.2705, 0.5, 0.2919]], "relaxed_in": "r²SCAN", "starting_structure": "a calculated one from the Alexandria database"}, "values": {"bulk_modulus_GPa": 186, "shear_modulus_GPa": 142, "young_modulus_GPa": 340, "poisson_ratio": 0.19, "elastically_stable": true, "elastic_constants_GPa": {"C11": 389, "C12": 94.2, "C13": 77.4, "C22": 387, "C23": 78.7, "C33": 393, "C44": 130, "C55": 131, "C66": 146, "C15": -7.5, "C25": 6.6, "C35": -0.3, "C46": 4.1}, "density_g_per_cm3": 6.13, "hydrostatic_bulk_modulus_GPa": 186, "bulk_modulus_bounds_GPa": [186, 186], "shear_modulus_bounds_GPa": [142, 143], "universal_anisotropy_index": 0.04, "bulk_over_shear_modulus": 1.31, "young_moduli_along_x_y_z_GPa": [357, 354, 368], "linear_compressibilities_along_x_y_z_per_TPa": [1.77, 1.78, 1.84], "longitudinal_sound_speed_km_per_s": 7.82, "transverse_sound_speed_km_per_s": 4.82, "mean_sound_speed_km_per_s": 5.31, "debye_temperature_K": 686, "minimum_lattice_thermal_conductivity_W_per_m_K": 1.8}, "ground_state": {"method": "r²SCAN", "program": "dft", "energy_above_hull_meV_per_atom": 37, "magnetic_order": "none"}, "notes_on_the_results": {"notes": ["The remaining notes are on the crystal's structure and ground state.", "In r²SCAN, a gap as narrow as this crystal's is often half the real one, or less."]}, "run_times": {"this_property": ["r²SCAN relaxation in a fixed cell for the elastic constants, 8 runs (8 atoms, 3,024 k-points, 3 steps): 26 to 72 s each on 16 vCPUs (AMD EPYC), summing to 5.6 min."]}}